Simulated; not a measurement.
{"formula": "MgMn2S4", "space_group": "P2/m", "property": "lattice thermal conductivity", "of": {"temperature_K": 300}, "method": {"name": "the phonons' Boltzmann equation with three-phonon, four-phonon and isotope scattering but none by spins, and wave-like tunnelling between branches, on forces from r²SCAN", "program": "The DFT code, phono3py 4.13 and FourPhonon 1.3, with our own scripts for the force constants", "known_error": "In our tests near 300 K, some in PBEsol, crystals that were too anharmonic for this method or had imaginary modes came out at 0.3 to 4 times the measured value."}, "notes": ["The crystal is taken as perfectly ordered, and any mixing of its elements on one kind of site, as in a solid solution, would usually lower the conductivity, and greatly if their masses differ widely.", "An element's sites are numbered in the order in which the structure lists them.", "Wavevectors q are in the reciprocal axes of the conventional cell.", "The remaining notes are on the crystal's structure and ground state.", "r²SCAN can choose the wrong magnetic order, or give one to a crystal that really has none."], "caution": "Some of these results are doubtful; see the notes after them.", "structure": {"cell": {"a": 6.032, "b": 3.404, "c": 6.354, "beta": 91.73}, "sites": [["Mg", "1a", 0, 0, 0], ["Mn", "1d", 0.5, 0, 0], ["Mn", "1f", 0, 0.5, 0.5], ["S", "2m", 0.205, 0, 0.6658], ["S", "2n", 0.2886, 0.5, 0.1599]], "relaxed_in": "r²SCAN", "starting_structure": "a calculated one from the Materials Project"}, "values": {"conductivity_W_per_m_K": null}, "ground_state": {"method": "r²SCAN", "program": "dft", "energy_above_hull_meV_per_atom": 77, "magnetic_order": "antiferromagnetic"}, "notes_on_the_results": {"notes": ["The conductivity isn't settled, since at 300 K the calculated widths of its phonons are on average 9.4% of their frequencies, and we trust this perturbation theory only up to 8%. Without four-phonon scattering, whose calculated rates are unsure once they are so high, the mean width would be 4.3%. The fitted force constants give no imaginary phonon.", "The solution itself came to 1.09 W/(m K), as a mean over directions. That and the figures below may be far off, and count as no values. In our tests, crystals that were too anharmonic mostly came out at 0.4 to 0.9 times their measured conductivities, but CuI at 4 times. The force constants were fitted to the forces in 100 randomly displaced supercells, with Born charges found by perturbation theory with PBEsol+U, on the crystal as relaxed in that, with a U of 3.9 eV on Mn.", "By direction, the solution came to 0.67 W/(m K) along a, 1.98 along b and 0.62 along c.", "The forces are those of the antiferromagnetic state that was calculated, at 0 K. Its spins then have less symmetry than the crystal, so the fit averages the force constants over their domains, and misses the harmonic forces by 2.0%. Heat that the spins carry is left out, and so is their scattering of phonons. That scattering would lower the lattice's part, above all where the spins are disordered. In our test at 300 K, MnF₂, MnO and MnTe, and NiO and Fe₂O₃ with a U, came out at 0.7 to 1.4 times their measured conductivities, but Cr₂O₃ at 3.4 times.", "The heat capacity is 2.00 MJ/(m³ K). In displacements as large as classical thermal motion's, the cubic forces are 19% of the harmonic ones. The strongest bonds set that figure, which says little of a loosely held atom. Over all the modes, most of which carry little heat, the phonons' widths are on average 9.4% of their frequencies, and would be 4.3% without four-phonon scattering. Four-phonon collisions make 26% of the scattering of those that carry the heat.", "Half of the heat is carried by phonons below 131 cm⁻¹, and nine tenths below 295, in a spectrum that reaches 380. Half is carried by free paths of over 1.7 nm, in modes that hold 7.8% of the heat capacity. Half is carried by phonons that are faster than 2.0 km/s, and half by those that live longer than 0.89 ps. These medians follow whichever modes still carry the heat, so more scattering can raise them. Those figures are of the mean over directions. In the worst one, half of the heat is carried by modes that hold 0.19% of the heat capacity, and the carriers' velocities have a median component that way of 1.8 km/s, and their lifetimes a median of 3.0 ps. In the best, those are 7.3%, 1.8 km/s and 0.83 ps.", "By frequency, in steps of 50 cm⁻¹ from zero, the shares of the heat are 16, 16, 29, 13, 6, 12 and 7%, with 2% above 350. By branch, counted from the lowest at each wavevector, the first 6 carry 3, 14, 10, 10, 12 and 11%, and the other 15 together 41%.", "These are the 8 modes with the largest shares of the heat on this mesh of 1,683 wavevectors, each with its number of equivalent wavevectors, its frequency, speed and lifetime, and their joint share: branch 2 at q = (0, 0, 1/9), ×2, 20 cm⁻¹, 3.4 km/s, 43 ps, 4.3%; branch 2 at q = (1/11, 0, −1/9), ×2, 25 cm⁻¹, 3.3 km/s, 28 ps, 2.2%; branch 2 at q = (1/11, 0, 1/9), ×2, 28 cm⁻¹, 3.5 km/s, 24 ps, 2.0%; branch 5 at q = (0, 2/17, 0), ×2, 74 cm⁻¹, 5.7 km/s, 4.0 ps, 0.8%; branch 1 at q = (1/11, 0, −1/9), ×2, 25 cm⁻¹, 3.2 km/s, 9.0 ps, 0.7%; branch 2 at q = (0, 1/17, 1/9), ×4, 26 cm⁻¹, 2.9 km/s, 5.1 ps, 0.6%; branch 2 at q = (2/11, 0, 1/9), ×2, 42 cm⁻¹, 3.4 km/s, 6.2 ps, 0.4%; branch 2 at q = (0, 1/17, 0), ×2, 20 cm⁻¹, 3.5 km/s, 3.4 ps, 0.4%. The modes nearest Γ also stand for the longer waves that the mesh misses, so their shares, and those of the lowest frequencies, depend on the mesh. The four-phonon rates are sampled at random, so the lifetime and share of a mode that is scattered mostly that way can be far off.", "It would be 73% higher without four-phonon scattering, 1% higher with one isotope of each element, and 3% lower by relaxation times, which treat every collision as resisting the flow. The rise without four-phonon scattering is more than those collisions' share suggests, partly since it rests on modes with little other scattering, which are sampled coarsely. Tunnelling between modes gives 20% of it, or 0.22 W/(m K), which is left out of the shares of the heat above. Our own correction for the longest sound waves, which phono3py's mesh samples poorly, gives 4% of the conductivity. In grains of 100 nm, whose walls scatter every phonon, it is 1.03 W/(m K), or 94% as much. That includes 0.22 W/(m K) of tunnelling, which was calculated again with the walls' scattering added to the modes' widths. Of the heat in those grains, tunnelling aside, half is carried below 138 cm⁻¹ and nine tenths below 297, and the lowest three branches carry 22%. With tunnelling, the conductivity within such a grain is 0.63 W/(m K) along a, 1.95 along b and 0.50 along c. Tunnelling isn't calculated again for the mean values without four-phonon scattering and with one isotope of each element, but is held at 0.22 W/(m K).", "By the fitted force constants, the lowest optical mode at Γ is 40 cm⁻¹, with 79% of its kinetic energy on Mn (60% on Mn2 and 20% on Mn1) and 16% on S (16% on S2); and the lowest mode of the waves that double the cell, at q = (1/2, 0, 0), is 14 cm⁻¹, with 73% of its kinetic energy on Mn (73% on Mn2) and 18% on S (11% on S1). Under 40 cm⁻¹ the fit can be off by tens of cm⁻¹, and can hide a weak instability. A mode can be low because its atoms are heavy, so these shares needn't show which atom is held most loosely.", "At 300 K its phonons are strongly damped. Heat then also shifts their frequencies, which is left out, and can change the value by a third or more.", "In its harmonic spectrum, by frozen waves, a mode at Γ or on the zone's boundary is too soft, beside the calculation's noise, to be sure of its frequency or that it's real.", "The remaining notes are on the crystal's structure and ground state.", "The crystal's relaxation began in space group Pm with 7 atoms in the primitive cell, and ended within 0.03 Å of the higher symmetry of space group P2/m.", "Another structure of this formula, one from the Materials Project in space group Imma, lies 35 meV per atom below the crystal.", "In its magnetic order, a distortion shifts atoms by up to 0.01 Å, which is averaged out in the structure that is given.", "Without a U, the gap in r²SCAN of a compound with moments on an open d shell can be several times too narrow."]}, "run_times": {"this_property": ["Drawing of randomly displaced supercells: 2 s on 4 vCPUs (AMD EPYC).", "r²SCAN single point, 104 runs (spin-polarised): from 14 s (42 atoms, 2×2×2 k-mesh) to 68 s (70 atoms, 9 k-points) on 16 vCPUs (Intel Xeon), summing to 56 min.", "PBEsol+U single point, 4 runs (14 atoms, spin-polarised): from 11 s (3×3×3 k-mesh, light settings) to 26 s (48 k-points) on 4 vCPUs (Intel Xeon), summing to 64 s.", "PBEsol+U single point (14 atoms, 6×6×6 k-mesh, spin-polarised): 32 s on 16 vCPUs (Intel Xeon).", "PBEsol+U search for the lowest filling of the orbitals, 2 runs (14 atoms, 12 k-points, spin-polarised, light settings): 8 to 18 s each on 4 vCPUs (Intel Xeon).", "PBEsol+U relaxation, 2 runs (14 atoms, spin-polarised): 26 s (180 k-points, 2 steps) and 32 s (80 k-points, 8 steps) on 16 vCPUs (Intel Xeon).", "PBEsol+U single point with band energies, 3 runs (14 atoms, 180 k-points, spin-polarised): from 31 s (bands at 45 k-points) to 63 s (bands at 259 k-points) on 16 vCPUs (Intel Xeon), summing to 2.2 min.", "PBEsol+U DFPT permittivity and Born charges with their ground state (14 atoms, 180 k-points, further k-points of its own for the field's response, spin-polarised): 4.5 min on 16 vCPUs (Intel Xeon).", "phono3py and FourPhonon, phonon Boltzmann transport with three-phonon scattering and randomly sampled four-phonon processes, after a fit of force constants to given forces (7 atoms, 1,683 three-phonon q-points): 6.7 min on 16 vCPUs (AMD EPYC).", "Together these used 19 vCPU-hours."]}}